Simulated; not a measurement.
{"material": "HfO2 with Ti on 6.25% of the cation sites, as a (111) film at -2% biaxial strain", "wanted": "its permittivity, stiffness and piezoelectric constants", "series": ["Fluorite oxides with 2 Ti on cation sites, in a cell of 32 formula units, as a (111) film at -2% strain: the host changes", "HfO2 with 2 X on cation sites, in a cell of 32 formula units, as a (111) film at -2% strain: the element X changes", "HfO2 with 2 Ti on cation sites, in a cell of 32 formula units, as a (111) film: the strain changes", "HfO2 with n Ti on cation sites, in a cell of 32 formula units, as a (111) film at -2% strain: the number n changes"], "method": "Plane-wave PAW DFT in our DFT code, at 0 K, in a neutral periodic cell of 32 formula units, Hf30Ti2O64, with a smooth cutoff centred at 570 eV (510 in HSE06). Structures were searched with the learned potential PET-MAD, and relaxed on the forces of r²SCAN+rVV10. The cations are in one fixed quasi-random arrangement. The search for the tetragonal phase leans against forms in which Hf and Zr lose their eighth bond, so such a form can lie lower. The film is a bulk cell with no surfaces, whose plane is held at this strain from the same composition's stress-free polar phase (positive is tensile). It can stretch and shear out of that plane. The other phases are clamped to that plane, each in the lowest of the orientations that fit it best. One that wasn't found may last in an orientation that fits less well. Values in r²SCAN, PBEsol and LDA are each relaxed again in that functional, on its own lattice. Gaps are between the last filled and the first empty level on four k-points that include Γ, after a search for lower electronic states, and HSE06's are on the r²SCAN+rVV10 structures. Optical permittivities and Born charges are by perturbation theory, on k-points that our DFT code refines. The ions' harmonic response, the stiffness and the Berry phases are by finite differences on the k-point (¼, ¼, ¼).", "definitions": "Permittivities are relative and at fixed strain, stiffnesses are at fixed field, and piezoelectric constants are the proper ones. All are those of one domain, with no part from moving walls, hopping defects or a change of phase. Axes 1, 2 and 3 are x, y and z, which lie along or near each cell's a, b and c. In the polar phase a is the long axis, and c points along the polarisation as counted from the fluorite structure. The tetragonal phase has a cell like the fluorite's, and its fourfold axis is that of its largest shift, which is usually a. d33f is along the normal of the film, with the plane across it clamped. A mean is a third of the trace. Stiffnesses are the slopes of the stress in the strained state, and C13 is that of σ3. The effective polar frequency is that at which one vibration with all the Born charges' strength would give the ions' part of the permittivity. The shifts are means along axis 3, for a field or a strain along it, and linearity is tested only there. Coordinations are Hoppe's effective ones.", "known_errors": ["Mean errors of r²SCAN+rVV10 against measurements at room temperature, with marks that were set beforehand: monoclinic and polar fluorites' static permittivity, 17% on 4 values (mark 25%); bulk yttria-stabilised zirconia's static permittivity, 21% on 4 values (mark 20%) and 44% on 1 change with doping, which misses; doped tetragonal and cubic films' static permittivity, 41% on 6 values (mark 25%), which misses; yttria-stabilised zirconia's optical permittivity, 9% on 1 value (mark 10%).", "For HfO2 and its alloys alone, the sizes were off by these amounts: static permittivity −31 to +145% (8 values).", "For ZrO2 and its alloys alone, the sizes were off by these amounts: static permittivity −11 to +27% (6 values); optical permittivity +9% (1 value).", "Laboratories differ by up to about half on these permittivities. Stiffnesses, piezoelectric constants, strained films and uncompensated vacancies weren't checked against measurements.", "Against denser k-meshes, in one or two doped cells, the semilocal permittivities, stiffnesses and e33 moved by 0.2% at most, and the shears' e by under 2%, but the one k-point splits tetragonal HfO2's two equal principal values by up to 6%.", "In 16 polar cells VASP, along our DFT code's patterns of shifts, differed on average by 2.9% in the ions' part of ε33, 3.7% in e33 and 0.6% in C33.", "In 3 doped hafnias, the standard deviation between two or three quasi-random arrangements was 0 to 2% in the monoclinic phase's mean static permittivity, 1 to 5% in the polar one's, 18 to 39% in the tetragonal one's and 7 to 43% in e33.", "In 5 doped zirconias, the standard deviation between two or three quasi-random arrangements was 0 to 1% in the monoclinic phase's mean static permittivity, 1 to 10% in the polar one's, 2 to 7% in the tetragonal one's and 3 to 32% in e33."], "doubts": ["Some of these results are doubtful; see the notes after them."], "phases": {"polar orthorhombic (Pca2₁)": {"mean_static_permittivity": {"r²SCAN+rVV10": 21.3, "r²SCAN": 22.0, "PBEsol": 22.6, "LDA": 21.4}, "static_permittivity_normal_to_the_film": {"r²SCAN+rVV10": 23.0, "r²SCAN": 23.8, "PBEsol": 24.5, "LDA": 23.0}, "static_permittivity_11_22_33": {"r²SCAN+rVV10": [19.1, 23.0, 21.9], "r²SCAN": [19.7, 23.9, 22.6], "PBEsol": [20.4, 24.9, 22.7], "LDA": [19.3, 23.6, 21.3]}, "mean_optical_permittivity": {"r²SCAN+rVV10": 4.89, "r²SCAN": 4.86, "PBEsol": 5.31, "LDA": 5.34}, "e33_C_per_m2": {"r²SCAN+rVV10": -1.75, "r²SCAN": -1.57, "PBEsol": -1.66, "LDA": -1.87}, "e31_C_per_m2": {"r²SCAN+rVV10": -1.4, "r²SCAN": -1.65, "PBEsol": -1.36, "LDA": -1.11}, "e32_C_per_m2": {"r²SCAN+rVV10": -1.66, "r²SCAN": -1.66, "PBEsol": -1.59, "LDA": -1.55}, "e15_C_per_m2": {"r²SCAN+rVV10": -0.2, "r²SCAN": -0.27, "PBEsol": -0.2, "LDA": -0.14}, "e24_C_per_m2": {"r²SCAN+rVV10": 0.75, "r²SCAN": 0.75, "PBEsol": 0.79, "LDA": 0.8}, "d33f_pm_per_V": {"r²SCAN+rVV10": -2.01, "r²SCAN": -2.26, "PBEsol": -1.94, "LDA": -1.68}, "C11_C22_C33_GPa": {"r²SCAN+rVV10": [455, 430, 406], "r²SCAN": [431, 428, 413], "PBEsol": [433, 410, 389], "LDA": [472, 430, 398]}, "C23_C13_C12_GPa": {"r²SCAN+rVV10": [142, 138, 185], "r²SCAN": [141, 129, 172], "PBEsol": [139, 136, 179], "LDA": [148, 154, 201]}, "C44_C55_C66_GPa": {"r²SCAN+rVV10": [100, 108, 150], "r²SCAN": [97, 101, 145], "PBEsol": [92, 100, 141], "LDA": [97, 110, 153]}, "gap_eV": {"r²SCAN+rVV10": 3.45, "r²SCAN": 3.42, "PBEsol": 3.05, "LDA": 3.07, "HSE06": 4.74}, "lattice_constants_A": {"r²SCAN+rVV10": [5.174, 4.961, 4.994], "r²SCAN": [5.191, 4.974, 5.011], "PBEsol": [5.172, 4.961, 4.993], "LDA": [5.125, 4.921, 4.947]}, "what_explains_them_in_r²SCAN+rVV10": {"angles_deg": [88.5, 88.6, 88.7], "volume_per_cation_site_A3": 32.02, "density_g_per_cm3": 10.492, "by_element": {"Ti": {"coordination": 6.3, "bond_A": 2.02, "bader_charge_e": 2.36, "mean_born_charge_e": 5.16, "shift_against_O_pm_per_MV_per_cm": 0.72, "shift_against_O_pm_per_percent_of_strain": -0.94}, "Hf": {"coordination": 6.8, "bond_A": 2.115, "bader_charge_e": 2.72, "mean_born_charge_e": 5.23, "shift_against_O_pm_per_MV_per_cm": 0.66, "shift_against_O_pm_per_percent_of_strain": -1.2}, "O": {"coordination": 3.4, "bond_A": 2.106, "bader_charge_e": -1.35, "mean_born_charge_e": -2.61}}, "mean_stress_in_the_plane_GPa": -9.1, "anions'_mean_polar_shift_A": 0.302, "effective_polar_frequency_per_cm": 320, "ions'_part_of_the_permittivity_33": {"linear": 17.1, "between fields of ±1 MV/cm": 17.1}, "with_the_ions_clamped": {"e33_C_per_m2": 0.64, "C33_GPa": 476}, "ions'_part_of_e33_C_per_m2": {"linear": -2.39, "between strains of ±0.5%": -2.39}}}, "tetragonal (P4₂/nmc)": {"orientation": "It has its fourfold axis at about 55° to the film's normal.", "mean_static_permittivity": {"r²SCAN+rVV10": 23.4, "r²SCAN": 23.9, "PBEsol": 24.4, "LDA": 23.9}, "static_permittivity_normal_to_the_film": {"r²SCAN+rVV10": 17.6, "r²SCAN": 18.1, "PBEsol": 18.2, "LDA": 17.7}, "static_permittivity's_principal_values": {"r²SCAN+rVV10": [15.9, 20.6, 33.6], "r²SCAN": [16.0, 21.4, 34.2], "PBEsol": [16.7, 21.2, 35.5], "LDA": [16.4, 20.3, 35.1]}, "mean_optical_permittivity": {"r²SCAN+rVV10": 4.72, "r²SCAN": 4.69, "PBEsol": 5.11, "LDA": 5.15}, "gap_eV": {"r²SCAN+rVV10": 3.72, "r²SCAN": 3.75, "PBEsol": 3.32, "LDA": 3.3, "HSE06": 5.02}, "lattice_constants_A": {"r²SCAN+rVV10": [5.248, 5.08, 5.086], "r²SCAN": [5.278, 5.092, 5.098], "PBEsol": [5.249, 5.085, 5.091], "LDA": [5.18, 5.045, 5.05]}, "share_of_Hf_and_Zr_with_eight_bonds_of_those_that_vacancies_allow": {"r²SCAN+rVV10": 0.03, "r²SCAN": 0.03, "PBEsol": 0.03, "LDA": 0.0}, "what_explains_them_in_r²SCAN+rVV10": {"angles_deg": [86.3, 86.9, 86.6], "volume_per_cation_site_A3": 33.72, "density_g_per_cm3": 9.963, "by_element": {"Ti": {"coordination": 4.8, "bond_A": 1.944, "bader_charge_e": 2.34, "mean_born_charge_e": 4.92, "shift_against_O_pm_per_MV_per_cm": 1.52}, "Hf": {"coordination": 6.3, "bond_A": 2.118, "bader_charge_e": 2.73, "mean_born_charge_e": 5.12, "shift_against_O_pm_per_MV_per_cm": 0.85}, "O": {"coordination": 3.1, "bond_A": 2.109, "bader_charge_e": -1.35, "mean_born_charge_e": -2.55}}, "mean_stress_in_the_plane_GPa": 2.6, "anions'_mean_tetragonal_shift_along_a_b_c_A": [0.35, 0.0, 0.02], "effective_polar_frequency_per_cm": 286, "ions'_part_of_the_permittivity_33": {"linear": 21.8, "between fields of ±1 MV/cm": 21.8}}}, "monoclinic (P2₁/c)": {"orientation": "It has its long axis (when stress-free) at about 55° to the film's normal, its twofold axis at about 55° to the film's normal and the normal within its acute angle.", "mean_static_permittivity": {"r²SCAN+rVV10": 21.3, "r²SCAN": 21.5, "PBEsol": 22.3, "LDA": 22.5}, "static_permittivity_normal_to_the_film": {"r²SCAN+rVV10": 19.9, "r²SCAN": 20.1, "PBEsol": 21.0, "LDA": 21.2}, "static_permittivity's_principal_values": {"r²SCAN+rVV10": [15.1, 20.8, 28.0], "r²SCAN": [15.2, 21.3, 28.0], "PBEsol": [15.8, 21.6, 29.4], "LDA": [15.4, 20.9, 31.2]}, "mean_optical_permittivity": {"r²SCAN+rVV10": 4.67, "r²SCAN": 4.64, "PBEsol": 5.06, "LDA": 5.1}, "gap_eV": {"r²SCAN+rVV10": 3.68, "r²SCAN": 3.66, "PBEsol": 3.24, "LDA": 3.22, "HSE06": 4.98}, "lattice_constants_A": {"r²SCAN+rVV10": [5.003, 5.124, 5.332], "r²SCAN": [5.018, 5.136, 5.352], "PBEsol": [5.007, 5.123, 5.333], "LDA": [4.963, 5.082, 5.281]}, "what_explains_them_in_r²SCAN+rVV10": {"angles_deg": [83.3, 86.8, 88.8], "volume_per_cation_site_A3": 33.88, "density_g_per_cm3": 9.916, "by_element": {"Ti": {"coordination": 5.3, "bond_A": 1.954, "bader_charge_e": 2.36, "mean_born_charge_e": 5.23, "shift_against_O_pm_per_MV_per_cm": 0.72}, "Hf": {"coordination": 6.4, "bond_A": 2.105, "bader_charge_e": 2.72, "mean_born_charge_e": 5.19, "shift_against_O_pm_per_MV_per_cm": 0.43}, "O": {"coordination": 3.2, "bond_A": 2.098, "bader_charge_e": -1.35, "mean_born_charge_e": -2.6}}, "mean_stress_in_the_plane_GPa": -4.0, "effective_polar_frequency_per_cm": 312, "ions'_part_of_the_permittivity_33": {"linear": 11.7, "between fields of ±1 MV/cm": 11.7}}}}, "changes": {"from": "HfO2 with Ti on 6.25% of the cation sites, as a (111) film at 0% biaxial strain", "the polar phase's static permittivity normal to the film": {"r²SCAN+rVV10": 0.2, "r²SCAN": 0.1, "PBEsol": 0.3, "LDA": 0.2, "methods_agree_on_the_sign": "too close to tell"}, "the polar phase's e33, in C/m²": {"r²SCAN+rVV10": -0.16, "r²SCAN": 0.07, "PBEsol": -0.15, "LDA": -0.33, "methods_agree_on_the_sign": "no"}, "the polar phase's d33 with its plane clamped, in pm/V": {"r²SCAN+rVV10": -0.57, "r²SCAN": -0.34, "PBEsol": -0.67, "LDA": -0.74, "methods_agree_on_the_sign": "yes"}, "the tetragonal phase's static permittivity normal to the film, with its fourfold axis at about 55° to the film's normal": {"r²SCAN+rVV10": -23.9, "r²SCAN": -23.0, "PBEsol": -24.6, "LDA": -22.8, "methods_agree_on_the_sign": "yes", "note": "In at least one method the other case's tetragonal cell is far from its pure phase."}, "the monoclinic phase's static permittivity normal to the film, with its long axis (when stress-free) at about 55° to the film's normal, its twofold axis at about 55° to the film's normal and the normal within its acute angle": {"r²SCAN+rVV10": -1.0, "r²SCAN": -1.3, "PBEsol": -0.8, "LDA": 0.5, "methods_agree_on_the_sign": "no", "note": "In at least one method the other case's monoclinic cell is far from its pure phase."}}, "r²SCAN+rVV10_structure_of_the_polar_phase": {"cell_A": [[10.347, 0.123, 0.129], [0.112, 9.92, 0.129], [0.112, 0.123, 9.987]], "fractional_positions": {"Ti": "0.9828 0.9961 0.9997; 0.7678 0.4919 0.7495", "Hf": "0.9836 0.9921 0.4995; 0.0151 0.7597 0.7530; 0.0167 0.7597 0.2501; 0.9826 0.4916 0.9972; 0.9827 0.4926 0.5024; 0.0141 0.2580 0.7515; 0.0163 0.2580 0.2519; 0.7669 0.9880 0.7510; 0.7676 0.9903 0.2467; 0.7358 0.7591 0.0002; 0.7338 0.7584 0.5002; 0.7666 0.4884 0.2500; 0.7339 0.2596 0.9981; 0.7340 0.2620 0.5035; 0.4850 0.9907 0.9979; 0.4849 0.9923 0.4994; 0.5162 0.7560 0.7490; 0.5171 0.7581 0.2511; 0.4851 0.4917 0.9989; 0.4845 0.4921 0.5000; 0.5183 0.2605 0.7515; 0.5176 0.2581 0.2516; 0.2648 0.9897 0.7504; 0.2658 0.9884 0.2490; 0.2307 0.7615 0.0014; 0.2327 0.7598 0.5006; 0.2648 0.4894 0.7495; 0.2656 0.4887 0.2478; 0.2336 0.2571 0.9978; 0.2331 0.2600 0.5006", "O": "0.8690 0.8514 0.8747; 0.8811 0.8515 0.6237; 0.8692 0.8532 0.3739; 0.8862 0.8560 0.1198; 0.9309 0.5838 0.8106; 0.8109 0.5844 0.5732; 0.9332 0.5870 0.3173; 0.8151 0.5870 0.0684; 0.8649 0.3585 0.8717; 0.8792 0.3532 0.6268; 0.8708 0.3522 0.3760; 0.8823 0.3491 0.1225; 0.9363 0.0844 0.8217; 0.8153 0.0882 0.5695; 0.9350 0.0858 0.3147; 0.8194 0.0838 0.0602; 0.6186 0.8887 0.8725; 0.6325 0.8961 0.6246; 0.6194 0.8960 0.3729; 0.6337 0.8950 0.1236; 0.6886 0.6501 0.8113; 0.5609 0.6652 0.5611; 0.6864 0.6612 0.3166; 0.5643 0.6622 0.0632; 0.6209 0.3963 0.8728; 0.6343 0.4008 0.6288; 0.6194 0.3955 0.3754; 0.6323 0.3957 0.1249; 0.6856 0.1598 0.8178; 0.5638 0.1644 0.5649; 0.6882 0.1627 0.3161; 0.5657 0.1601 0.0659; 0.3683 0.8521 0.8753; 0.3811 0.8515 0.6252; 0.3703 0.8524 0.3760; 0.3818 0.8512 0.1244; 0.4342 0.5845 0.8121; 0.3130 0.5860 0.5655; 0.4351 0.5844 0.3122; 0.3135 0.5861 0.0640; 0.3696 0.3527 0.8760; 0.3813 0.3517 0.6251; 0.3698 0.3529 0.3757; 0.3820 0.3505 0.1240; 0.4360 0.0852 0.8132; 0.3134 0.0856 0.5646; 0.4353 0.0852 0.3133; 0.3147 0.0853 0.0643; 0.1130 0.9003 0.8792; 0.1307 0.8964 0.6270; 0.1188 0.8957 0.3748; 0.1300 0.8974 0.1251; 0.1840 0.6634 0.8173; 0.0623 0.6631 0.5657; 0.1867 0.6628 0.3155; 0.0633 0.6592 0.0666; 0.1168 0.3945 0.8733; 0.1306 0.3965 0.6251; 0.1178 0.3961 0.3739; 0.1310 0.3906 0.1231; 0.1882 0.1654 0.8123; 0.0622 0.1628 0.5655; 0.1862 0.1625 0.3149; 0.0608 0.1508 0.0599"}}, "notes_on_the_results": {"doubts": ["In every method the tetragonal cell has distorted with the cell's own period, and only 0 to 3% of the Hf and Zr that could have eight bonds keep them. That can halve its permittivity.", "In every method the monoclinic cell lies 28 to 32% of the way from the pure phase to the tetragonal phase, so its permittivity can be far from an undistorted one's."]}, "run_times": ["one phase's search with PET-MAD, and its r²SCAN+rVV10 relaxations in our DFT code, 3 runs (96 atoms): 227 to 421 s each on 4 vCPUs (AMD EPYC).", "one phase's search with PET-MAD, and its r²SCAN+rVV10 relaxations in our DFT code, 3 runs (96 atoms): 167 to 474 s each on 8 vCPUs (AMD EPYC).", "one phase's r²SCAN+rVV10 relaxations in our DFT code as a clamped film, with starts and steps from PET-MAD, 3 runs (96 atoms): 203 to 294 s each on 8 vCPUs (Intel Xeon).", "r²SCAN+rVV10 relaxations and responses to fields and strains, for 3 phases, in our DFT code (96 atoms): 4,864 s on 16 vCPUs (Intel Xeon).", "the phases relaxed again in r²SCAN, in our DFT code, with steps from PET-MAD (96 atoms): 295 s on 8 vCPUs (Intel Xeon).", "r²SCAN relaxations and responses to fields and strains, for 3 phases, in our DFT code (96 atoms): 1,981 s on 16 vCPUs (AMD EPYC).", "the phases relaxed again in PBEsol, in our DFT code, with steps from PET-MAD (96 atoms): 224 s on 8 vCPUs (Intel Xeon).", "PBEsol relaxations and responses to fields and strains, for 3 phases, in our DFT code (96 atoms): 1,259 s on 16 vCPUs (AMD EPYC).", "the phases relaxed again in LDA, in our DFT code, with steps from PET-MAD (96 atoms): 300 s on 8 vCPUs (Intel Xeon).", "LDA relaxations and responses to fields and strains, for 3 phases, in our DFT code (96 atoms): 3,559 s on 16 vCPUs (Intel Xeon).", "HSE06 single points in our DFT code, with a search for lower electronic states (96 atoms): 909 s on 16 vCPUs (AMD EPYC)."]}